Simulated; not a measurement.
{"formula": "CaPtTeO6", "space_group": "P312", "property": "effective masses", "method": {"name": "r²SCAN without spin–orbit coupling or phonons, as the bare bands' conductivity masses, averaged over each edge's carriers at 300 K", "program": "The DFT code and BoltzTraP2 26.3.1"}, "notes": ["A carrier's mass is the harmonic mean over directions.", "The distance to the next band is the least at one k-point, among the states within 0.1 eV of the edge.", "Spin–orbit coupling on its heavy atoms can change the masses markedly.", "Coordinates of k are in the reciprocal axes of the conventional cell.", "The remaining notes are on the crystal's structure and ground state.", "In our tests on compounds of Rh, Ir, Pd, Pt or Au with oxygen or a halogen, the gap in r²SCAN was typically 30 to 50% narrower than HSE06's, which may itself be too wide."], "caution": "Some of these results are doubtful; see the notes after them.", "values": {"electron_mass_mₑ": 2.9, "electron_masses_by_direction_mₑ": {"in the ab plane": 2.5, "along c": 4.5}, "electron_density_of_states_mass_mₑ": 4.6, "effective_density_of_conduction_states_at_300_K_per_cm3": 2.5e+20, "conduction_bottom_at": "near k = (0.66, −0.32, 0.28)", "distance_to_the_next_conduction_band_eV": 0.38, "hole_mass_mₑ": 3.8, "hole_masses_by_direction_mₑ": {"in the ab plane": 4.2, "along c": 3.2}, "hole_density_of_states_mass_mₑ": 7.3, "effective_density_of_valence_states_at_300_K_per_cm3": 5e+20, "valence_top_at": "M", "distance_to_the_next_valence_band_eV": 0.09}, "structure": {"cell": {"a": 5.204, "c": 5.017}, "sites": [["Ca", "1a", 0, 0, 0], ["Pt", "1d", "1/3", "2/3", 0.5], ["Te", "1f", "2/3", "1/3", 0.5], ["O", "6l", 0.3677, 0.0099, 0.7133]], "relaxed_in": "r²SCAN", "starting_structure": "a calculated one, made by putting other elements into a structure from the Materials Project or the Crystallography Open Database and relaxing it with the learned potential PET-OMat"}, "ground_state": {"method": "r²SCAN", "program": "dft", "energy_above_hull_meV_per_atom": 0, "magnetic_order": "none"}, "notes_on_the_results": {"on_the_method": {"known_error": "We have no test on bands as narrow as its holes', whose masses depend strongly on the functional, and whose real carriers often hop as small polarons."}}, "run_times": {"this_property": ["r²SCAN single point with band energies, 3 runs (9 atoms, 96 k-points): from 8 s (bands at 1 k-point) to 15 s (bands at 56 k-points) on 4 vCPUs (AMD EPYC), summing to 36 s.", "r²SCAN single point with band energies, 3 runs (9 atoms, 96 k-points): from 13 s (bands at 281 k-points) to 18 s (bands at 320 k-points) on 16 vCPUs (AMD EPYC), summing to 45 s.", "BoltzTraP2, band interpolation and Boltzmann transport (9 atoms, 5 bands, 362 irreducible k-points): 7 s on 4 vCPUs (AMD EPYC).", "Together these used 15 vCPU-minutes."]}}